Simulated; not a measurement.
{"formula": "AgBiOSe", "space_group": "Pca2_1", "property": "effective masses", "method": {"name": "r²SCAN without spin–orbit coupling or phonons, as the bare bands' conductivity masses, averaged over each edge's carriers at 300 K", "program": "The DFT code and BoltzTraP2 26.3.1", "known_error": "Without spin–orbit coupling, masses in compounds of Tl, Pb, Bi, Po or At can be far off, and in our tests on two lead chalcogenides were about four times the measured ones or more."}, "notes": ["A carrier's mass is the harmonic mean over directions.", "The distance to the next band is the least at one k-point, among the states within 0.1 eV of the edge.", "Spin–orbit coupling on its heavy atoms can change the masses markedly.", "Coordinates of k are in the reciprocal axes of the conventional cell.", "The remaining notes are on the crystal's structure and ground state.", "r²SCAN puts Cu's and Ag's filled d levels too high, so such a compound's gap is typically 0.6 to 1.1 eV too narrow, and can close.", "With spin–orbit coupling a gap in r²SCAN is usually too narrow, so it needn't be nearer the real one than the gap without."], "structure": {"cell": {"a": 5.642, "b": 9.696, "c": 5.618}, "sites": [["Ag", "4a", 0.1831, 0.0144, 0], ["Bi", "4a", 0.0019, 0.3726, 0.2218], ["O", "4a", 0.2487, 0.5001, 0.9624], ["Se", "4a", 0.0004, 0.7953, 0.205]], "relaxed_in": "r²SCAN", "starting_structure": "a calculated one from the Open Quantum Materials Database"}, "values": {"electron_mass_mₑ": 0.25, "electron_masses_by_direction_mₑ": {"along a": 0.21, "along c": 0.21, "along b": 0.4}, "electron_density_of_states_mass_mₑ": 0.25, "effective_density_of_conduction_states_at_300_K_per_cm3": 3.1e+18, "conduction_bottom_at": "zone-boundary point k = (0, 0.5, 0)", "distance_to_the_next_conduction_band_eV": 0.09, "hole_mass_mₑ": 0.67, "hole_masses_by_direction_mₑ": {"along a": 0.36, "along c": 1.1, "along b": 1.3}, "hole_density_of_states_mass_mₑ": 1.8, "effective_density_of_valence_states_at_300_K_per_cm3": 6.1e+19, "valence_top_at": "near k = (0.4, 0, 0)", "distance_to_the_next_valence_band_eV": 0.21}, "ground_state": {"method": "r²SCAN", "program": "dft", "energy_above_hull_meV_per_atom": 0, "magnetic_order": "none"}, "notes_on_the_results": {"notes": ["The remaining notes are on the crystal's structure and ground state.", "The crystal's relaxation began in space group P2_1 with 16 atoms in the primitive cell, and ended within 0.03 Å of the higher symmetry of space group Pca2_1."]}, "run_times": {"this_property": ["r²SCAN single point with band energies, 6 runs (16 atoms, 36 k-points): from 26 s (bands at 56 k-points) to 3.4 min (bands at 320 k-points) on 16 vCPUs (Intel Xeon), summing to 7.6 min.", "r²SCAN single point with band energies (16 atoms, 36 k-points, bands at 1 k-point): 29 s on 4 vCPUs (Intel Xeon).", "BoltzTraP2, band interpolation and Boltzmann transport (16 atoms, 6 bands, 830 irreducible k-points): 27 s on 4 vCPUs (AMD EPYC).", "Together these used 2.1 vCPU-hours."]}}